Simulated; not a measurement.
{"formula": "Sr2Pd3AsP2", "space_group": "Immm", "property": "Bader charges", "method": {"name": "r²SCAN, with Bader's analysis of the density", "program": "our DFT code", "known_error": "In our tests on over 100 crystals, our DFT code's and VASP's mean charges of an element differed by 0.01 e in the median, and by about 0.3 e at most, in perchlorates, where our DFT code's match a calculation with all the electrons."}, "notes": ["Sites are numbered by element in the order of the structure's list, and are given only where an element's atoms differ by 0.05 e or more.", "A Bader charge is not an oxidation state: in a salt it's usually smaller, and in an alloy it also counts how the atoms share the space.", "Our own script averages the atoms' charges, and gives any maximum of the density on a bond between two like atoms of a non-metal or metalloid to those atoms.", "Electrons between the atoms, as in an electride, count as an atom's unless the density has a maximum there."], "values": {"mean_charges_e": {"Sr": 1.42, "Pd": -0.36, "As": -0.53, "P": -0.61}, "charges_of_unlike_sites_e": {"Pd1": -0.26, "Pd2": -0.27, "Pd3": -0.23, "Pd4": -0.6, "P1": -0.45, "P2": -0.77}, "mean_basin_volumes_Å3": {"Sr": 17.7, "Pd": 20.3, "As": 20.8, "P": 20.6}}, "structure": {"cell": {"a": 4.238, "b": 4.283, "c": 34.831}, "sites": [["Sr", "4i", 0, 0, 0.1792], ["Sr", "4j", 0.5, 0, 0.0746], ["Pd", "2a", 0, 0, 0], ["Pd", "2c", 0.5, 0.5, 0], ["Pd", "4j", 0.5, 0, 0.251], ["Pd", "4j", 0.5, 0, 0.3856], ["As", "4j", 0.5, 0, 0.4577], ["P", "4i", 0, 0, 0.2877], ["P", "4i", 0, 0, 0.3525]], "relaxed_in": "r²SCAN", "starting_structure": "a calculated one, made by putting other elements into a structure from the Materials Project or the Crystallography Open Database and relaxing it with the learned potential PET-OMat"}, "ground_state": {"method": "r²SCAN", "program": "our DFT code", "energy_above_hull_meV_per_atom": 2, "magnetic_order": "none"}, "run_times": {"this_property": ["Our DFT code, r²SCAN single point with Bader charges (16 atoms, 256 k-points): 20 s on 16 vCPUs (AMD EPYC)."]}}